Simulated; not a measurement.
{"material": "amorphous HfSiO₄", "defect": "Cl in place of O", "method": "These results are calculated by density functional theory, in the hybrid HSE06 unless a key names another functional. The film is modelled by 6 periodic cells, with no surface, which were chosen from 8 for a low energy, a wide gap and few dangling bonds. First the learned potential PET-MAD-S 1.6 quenched them from the melt at about 70 K/ps, with springs to keep hot anions from pairing. r²SCAN then aged each by keeping whichever of over 100 local disturbances lowered it, and r²SCAN+rVV10 relaxed it to zero stress. Plain r²SCAN then relaxed its atoms once more. Each site is a random O atom of a cell. The film only relaxes about the defect, and isn't melted or annealed with it, so an impurity that was there during growth may be bonded otherwise. Our plane-wave PAW DFT code relaxed each charge at fixed volume and spin, first in r²SCAN (500 eV) from distorted starts and from the neighbouring charges' structures, and then in HSE06 (450 eV) from the best of those, at Γ. Spin–orbit coupling and zero-point motion are left out. Charged cells have Kumagai and Oba's correction, and vertical levels that of Gake et al., both in our own code, with the film's dielectric constants from perturbation theory in r²SCAN, at Γ in one to three of its cells.", "known_error": "In our tests, mostly on vacancies, H and main-group guests in oxides and nitrides, a site's thermodynamic level in HSE06 moved by 0.05 eV in VASP at the same structures (root mean square), by 0.2 in a cell four times as large, and by 0.2 with 60% more starts, which moved a mean of six sites by 0.1. Most hardly moved, and a few by 1 eV or more. Those starts moved HSE06's vertical levels by 0.4 eV, and formation energies in both HSE06 and r²SCAN by 0.2, apart from two sites in Si₃N₄. Where we compared them, HSE06's gaps of such cells lay from about 1.5 eV under measured ones (SiO₂ and AlN) to about 1 over (Nb₂O₅), so whether a level near an edge is in a real film's gap isn't settled.", "check_against_measurements": "In HSE06, eleven vertical levels in amorphous oxides were 0.9 eV from measured absorption, photoemission and detrapping energies (root mean square), which misses our bar of 0.6, though an absorption also has the attraction that these leave out. The error in a change was 1.2 eV, against 2.1 for predicting none. HSE06's thermodynamic levels in two silicate glasses failed against redox potentials in melts: under 80% of pairs were in order, and changes were worse than predicting none. A melt compensates each charge and these cells don't, and the errors follow the defect's charge, by about 1 eV for each unit.", "definitions": "A level is the Fermi level at which two relaxed charges are equal in energy, whatever barrier lies between them. A vertical level keeps the atoms of its first charge, and has no attraction between electron and hole. Each method's edges are its own highest filled and lowest empty levels of the same cell with nothing added. They can be tail states, and they and the film's own traps can lie on the miscoordinated atoms that a fast quench leaves. U is the level at which a charge gains an electron less that at which it loses one. It is given only at sites where every carrier is on or beside the defect, so its mean needn't be the difference of the mean levels. A carrier counts as spread if under about half of it lies in a sphere of 15 atoms' volume. So small a cell can't hold a shallow, hydrogen-like state. A state with no unpaired electron is spin-restricted. Each method has its own state of each charge, which is the lowest that it found, except that one with a spread carrier has to be 0.7 eV lower to count, and one with a carrier trapped elsewhere 0.5 eV. Charges that weren't tried can be lower, as the film itself can trap further carriers. A bond is any contact within 0.45 Å of the covalent radii's sum that no third atom bridges at over 80°. Formation energies have the Fermi level at the method's own valence edge, and exchange atoms with Cl₂ molecules and O₂ molecules. They leave out what the glass itself gained, where undoing the defect shows a gain. An atom's spin or share is that in its Voronoi cell.", "charges_tried": ["+1", "0", "−1"], "site": "6 of 6", "place_angstrom": [6.29, 0.24, 6.39], "bonds_of_the_O_that_was_there_in_r2scan": "Si at 1.62, Hf at 1.99, Hf at 2.70 Å", "the_host_cells_atoms_by_number_of_bonds_in_r2scan": {"Hf": {"5": 3, "6": 12, "7": 3}, "O": {"2": 36, "3": 36}, "Si": {"4": 18}}, "structure_before_relaxing_made_from_the_r2scan_host": {"lattice_angstrom": [[11.503, -0.005, 0.246], [-0.005, 11.708, -0.087], [0.246, -0.087, 11.244]], "positions_angstrom": {"Hf1": [4.73, 9.12, 5.4], "Hf2": [11.22, 11.03, 1.56], "Hf3": [3.26, 10.63, 8.06], "Hf4": [6.1, 2.56, 10.02], "Hf5": [11.15, 4.14, 5.41], "Hf6": [0.31, 0.24, 9.45], "Hf7": [7.0, 9.18, 3.42], "Hf8": [7.96, 3.81, 1.02], "Hf9": [5.01, 0.48, 4.88], "Hf10": [8.44, 10.36, 5.98], "Hf11": [10.75, 2.57, 1.66], "Hf12": [3.76, 6.9, 3.51], "Hf13": [0.2, 5.58, 2.58], "Hf14": [6.19, 4.19, 4.73], "Hf15": [1.15, 3.53, 7.86], "Hf16": [9.31, 4.44, 9.1], "Hf17": [8.78, 1.14, 3.91], "Hf18": [2.84, 3.65, 4.81], "O19": [5.08, 11.12, 8.54], "O20": [7.39, 2.62, 5.31], "O21": [8.07, 10.08, 10.47], "O22": [9.92, 3.2, 11.4], "O23": [4.56, 1.51, 2.3], "O24": [4.51, 2.45, 4.93], "O25": [8.38, 10.76, 4.04], "O26": [1.13, 10.72, 4.95], "O27": [1.14, 11.14, 7.56], "O28": [5.47, 7.88, 3.83], "O29": [8.85, 7.53, 6.06], "O30": [4.18, 7.17, 1.52], "O31": [2.45, 2.82, 10.64], "O32": [10.13, 10.99, 9.15], "O33": [10.37, 10.15, 6.42], "O34": [10.85, 6.95, 7.58], "O35": [1.98, 6.53, 2.33], "O36": [0.61, 4.25, 0.92], "O37": [5.68, 4.45, 6.58], "O38": [0.27, 2.0, 8.65], "O39": [9.81, 2.66, 5.28], "O40": [4.0, 8.75, 7.37], "O41": [4.64, 1.43, 10.72], "O42": [2.02, 6.72, 7.61], "O43": [6.63, 2.12, 0.71], "O44": [2.31, 2.56, 3.18], "O45": [0.53, 8.11, 9.31], "O46": [8.84, 2.58, 2.45], "O47": [6.76, 9.24, 5.72], "O48": [8.51, 5.93, 8.13], "O49": [2.34, 0.88, 1.07], "O50": [6.34, 3.58, 2.67], "O51": [1.36, 5.11, 4.4], "O52": [9.48, 10.23, 1.32], "O53": [10.56, 0.79, 2.93], "O54": [6.78, 1.02, 3.3], "O55": [6.97, 9.44, 1.51], "O56": [10.72, 6.71, 1.57], "O57": [3.85, 10.98, 6.02], "O58": [3.78, 7.14, 5.62], "O59": [7.65, 5.52, 4.67], "O60": [10.01, 5.72, 10.44], "O61": [7.64, 3.94, 10.27], "O62": [2.98, 5.41, 11.24], "O63": [4.44, 6.16, 8.07], "O64": [8.8, 0.68, 6.1], "O65": [1.87, 8.01, 0.22], "O66": [1.07, 8.8, 6.71], "O67": [2.98, 0.01, 3.55], "O68": [2.47, 0.39, 9.62], "O69": [3.12, 4.03, 7.05], "O70": [11.27, 0.98, 0.4], "O71": [0.74, 10.19, 10.8], "O72": [3.01, 9.03, 3.99], "O73": [6.84, 1.36, 8.74], "O74": [4.89, 3.74, 9.03], "O75": [7.73, 10.74, 7.99], "O76": [4.26, 5.01, 4.05], "O77": [1.16, 2.95, 5.82], "O78": [8.34, 5.67, 1.42], "O79": [8.46, 7.83, 3.58], "O80": [10.28, 5.95, 4.47], "O81": [1.17, 4.69, 9.47], "O82": [10.96, 4.36, 7.49], "O83": [5.42, 10.47, 3.91], "O84": [8.8, 7.98, 0.19], "O85": [8.98, 8.61, 8.41], "O86": [11.08, 3.72, 3.33], "O87": [8.7, 2.96, 7.78], "O88": [1.09, 10.15, 2.43], "O89": [2.82, 9.36, 9.46], "Si90": [2.98, 1.28, 2.51], "Si91": [8.6, 2.3, 6.36], "Si92": [3.53, 7.18, 7.22], "Si93": [1.56, 8.88, 10.3], "Si94": [0.46, 10.25, 6.33], "Si95": [6.07, 2.03, 2.23], "Si96": [6.41, 0.03, 7.99], "Si97": [2.75, 6.85, 0.89], "Si98": [9.26, 7.24, 7.6], "Si99": [3.07, 1.34, 10.81], "Si100": [0.71, 7.64, 7.78], "Si101": [1.84, 4.31, 10.87], "Si102": [9.43, 6.55, 0.59], "Si103": [4.55, 4.57, 7.71], "Si104": [8.79, 6.67, 4.64], "Si105": [8.82, 10.08, 9.07], "Si106": [8.27, 9.43, 0.6], "Si107": [2.06, 10.32, 3.7], "Cl108": [6.29, 0.24, 6.39]}}, "gap_in_hse06_ev": 5.85, "gap_in_r2scan_ev": 4.68, "levels": [{"charges": "+1/0", "above_valence_edge_in_hse06_ev": 4.67, "below_conduction_edge_in_hse06_ev": 1.18, "above_valence_edge_in_r2scan_ev": 3.82, "notes_on_hse06": ["Here a carrier lies mainly on the film's atoms beyond the defect's first neighbours at charge 0, in a trap that the film has anyway or that the defect made."]}, {"charges": "0/−1", "above_valence_edge_in_hse06_ev": 3.31, "below_conduction_edge_in_hse06_ev": 2.54, "above_valence_edge_in_r2scan_ev": 2.47, "notes_on_hse06": ["Here a carrier lies mainly on the film's atoms beyond the defect's first neighbours at charge 0 and −1, in a trap that the film has anyway or that the defect made."]}, {"charges": "+1/−1", "above_valence_edge_in_hse06_ev": 3.99, "below_conduction_edge_in_hse06_ev": 1.86, "above_valence_edge_in_r2scan_ev": 3.14, "notes_on_hse06": ["Here a carrier lies mainly on the film's atoms beyond the defect's first neighbours at charge −1, in a trap that the film has anyway or that the defect made."]}], "states_in_hse06": [{"charge": "+1", "unpaired_electrons": 0, "lowest_of_the_charges_tried_at_fermi_levels": "below 3.99 eV", "formation_energy_in_hse06_ev": -1.15, "formation_energy_in_r2scan_ev": -0.39, "correction_included_in_hse06_ev": 0.21, "bonds_of_the_added_Cl": "Hf at 2.59, Hf at 2.63, Hf at 3.04 Å", "other_minima": [{"uncorrected_energy_over_this_in_hse06_ev": 0.13, "unpaired_electrons": 0}], "unpaired_electrons_tried_in_either_method": [0], "starts": {"HSE06": 2, "r²SCAN": 12}, "largest_force_ev_per_angstrom": 0.018, "relaxed_positions_of_atoms_that_moved_over_0.15_angstrom": {"Hf1": [4.78, 9.26, 5.34], "Hf3": [3.28, 10.6, 8.41], "Hf9": [5.64, 0.92, 4.88], "Hf14": [6.11, 4.31, 4.67], "Hf17": [8.98, 1.16, 3.86], "O19": [5.18, 10.94, 8.65], "O20": [7.11, 2.5, 5.41], "O24": [4.61, 2.63, 4.88], "O27": [1.18, 10.85, 7.71], "O28": [5.44, 8.07, 3.8], "O31": [2.38, 2.89, 10.34], "O32": [10.14, 10.89, 9.3], "O33": [10.33, 10.32, 6.52], "O34": [10.79, 6.78, 7.73], "O37": [5.64, 4.64, 6.53], "O38": [0.34, 1.87, 8.58], "O39": [9.57, 2.84, 5.18], "O40": [3.79, 8.92, 7.24], "O41": [4.62, 1.6, 10.71], "O49": [2.33, 1.21, 1.06], "O54": [6.93, 1.08, 3.2], "O57": [6.42, 11.76, 6.42], "O63": [4.4, 6.32, 8.04], "O65": [1.69, 7.86, 0.26], "O66": [0.78, 8.64, 6.52], "O67": [2.73, -0.06, 3.31], "O74": [4.96, 3.9, 9.0], "O83": [5.41, 10.73, 4.11], "O87": [8.57, 3.03, 7.74], "O88": [0.87, 9.93, 2.54], "O89": [2.96, 9.25, 9.72], "Si96": [6.46, -0.05, 8.13], "Si103": [4.55, 4.72, 7.69], "Cl108": [3.52, 0.18, 6.26]}}, {"charge": "0", "unpaired_electrons": 1, "carriers": "some trapped elsewhere in the film", "formation_energy_in_hse06_ev": 3.52, "formation_energy_in_r2scan_ev": 3.44, "bonds_of_the_added_Cl": "Hf at 2.61, Hf at 2.68 Å", "atoms_with_most_spin": [{"atom": "Hf1", "spin": 0.35, "from_the_added_atom_angstrom": 4.0, "bonds": "O at 2.06, O at 2.10, O at 2.12, O at 2.13, O at 2.21, O at 2.26 Å"}, {"atom": "Hf3", "spin": 0.23, "from_the_added_atom_angstrom": 2.6, "bonds": "O at 1.95, O at 1.96, O at 2.10, O at 2.19, O at 2.24, Cl at 2.61 Å"}], "other_minima": [{"uncorrected_energy_over_this_in_hse06_ev": 0.28, "unpaired_electrons": 1}, {"uncorrected_energy_over_this_in_hse06_ev": 0.73, "unpaired_electrons": 1}], "unpaired_electrons_tried_in_either_method": [1], "starts": {"HSE06": 4, "r²SCAN": 21}, "largest_force_ev_per_angstrom": 0.033, "relaxed_positions_of_atoms_that_moved_over_0.15_angstrom": {"Hf3": [3.37, 10.62, 8.23], "Hf9": [5.49, 0.88, 5.02], "Hf10": [8.43, 10.5, 6.04], "Hf12": [3.74, 7.07, 3.48], "Hf14": [6.05, 4.3, 4.64], "Hf17": [8.93, 1.17, 3.84], "O19": [5.26, 10.84, 8.68], "O20": [6.99, 2.48, 5.49], "O24": [4.57, 2.66, 4.69], "O27": [1.21, 10.88, 7.68], "O28": [5.44, 8.07, 3.78], "O32": [10.24, 10.84, 9.24], "O33": [10.35, 10.3, 6.47], "O34": [10.82, 6.78, 7.7], "O37": [5.62, 4.6, 6.52], "O38": [0.36, 1.87, 8.56], "O39": [9.45, 2.91, 5.14], "O45": [0.62, 8.18, 9.19], "O46": [8.9, 2.51, 2.31], "O55": [6.99, 9.6, 1.59], "O57": [6.47, 11.75, 6.48], "O64": [8.86, 0.81, 6.02], "O65": [1.76, 7.87, 0.18], "O66": [0.82, 8.65, 6.51], "O69": [3.08, 4.12, 6.93], "O73": [6.85, 1.27, 8.86], "O75": [7.9, 10.71, 8.1], "O76": [4.21, 5.14, 3.98], "O81": [1.24, 4.58, 9.39], "O83": [5.43, 10.72, 4.2], "O89": [2.95, 9.34, 9.64], "Si91": [8.41, 2.37, 6.33], "Si96": [6.51, -0.11, 8.18], "Si105": [8.93, 9.97, 9.15], "Cl108": [3.63, 1.11, 6.93]}}, {"charge": "−1", "unpaired_electrons": 0, "carriers": "some trapped elsewhere in the film", "lowest_of_the_charges_tried_at_fermi_levels": "above 3.99 eV", "formation_energy_in_hse06_ev": 6.84, "formation_energy_in_r2scan_ev": 5.9, "correction_included_in_hse06_ev": 0.14, "bonds_of_the_added_Cl": "Hf at 2.67, Hf at 2.80, Hf at 2.85 Å", "shortest_new_or_shortened_unbridged_contacts_between_the_films_cations": ["Hf3–Si93 at 2.81 Å"], "trapped_pairs": [{"what": "a pair of electrons", "mainly_on": [{"atom": "Si93", "share": 0.42, "from_the_added_atom_angstrom": 5.1, "bonds": "O at 1.65, O at 1.67, O at 1.68, Hf at 2.81 Å"}, {"atom": "Hf3", "share": 0.17, "from_the_added_atom_angstrom": 2.7, "bonds": "O at 1.97, O at 2.13, O at 2.15, O at 2.19, O at 2.22, Cl at 2.67, Si at 2.81 Å"}]}], "unpaired_electrons_tried_in_either_method": [0, 2], "starts": {"HSE06": 1, "r²SCAN": 31}, "largest_force_ev_per_angstrom": 0.033, "relaxed_positions_of_atoms_that_moved_over_0.15_angstrom": {"Hf9": [4.76, 0.5, 5.21], "Hf15": [1.23, 3.37, 7.76], "O19": [5.12, 10.91, 8.7], "O27": [1.1, 10.95, 7.65], "O31": [2.42, 2.77, 10.86], "O34": [10.82, 6.85, 7.75], "O35": [1.95, 6.72, 2.21], "O40": [3.73, 10.77, 6.13], "O45": [0.7, 8.16, 9.28], "O54": [6.99, 0.95, 3.07], "O57": [6.2, 11.93, 6.48], "O65": [2.27, 8.15, -0.05], "O66": [0.92, 8.66, 6.6], "O67": [2.95, 0.06, 3.7], "O68": [2.42, 0.28, 9.83], "O69": [3.14, 4.21, 6.89], "O73": [6.81, 1.28, 8.88], "O81": [1.3, 4.52, 9.39], "O83": [5.41, 10.62, 4.15], "O89": [3.87, 8.71, 7.54], "Si93": [1.85, 9.07, 10.07], "Si96": [6.37, -0.05, 8.15], "Cl108": [3.32, 1.46, 7.41]}}]}